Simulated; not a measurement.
{"formula": "K2CdNpSe4", "space_group": "P2/m", "property": "magnetic ground state among collinear orders", "method": {"name": "r²SCAN+rVV10", "program": "dft", "known_error": "On compounds of Ce, Yb and the actinides in our tests, it told rightly whether a magnet has a net moment or is an antiferromagnet in 29 of 41, and gave moments to 30 of 43 that have no magnetic order."}, "notes": ["The moments are spins alone, and a site's is that within a sphere whose radius is about 0.4 of its atom's shortest bond.", "A label such as Se1 counts that element's sites, in the structure's order.", "A partly filled 5f shell has several states in r²SCAN, and a calculation can end in one that is up to 0.1 eV per atom above the lowest, with another gap and another ranking of the magnetic orders.", "The moments on neptunium are the spins alone, without the orbital moment, which opposes the spin and is usually as large or larger. The real moments on neptunium, and their order, may be quite different, or they may vanish.", "r²SCAN puts the filled 5f levels of neptunium too high and the empty ones too low, so the real gap may be much wider than r²SCAN's."], "caution": "Some of these results are doubtful; see the notes after them.", "structure": {"cell": {"a": 7.138, "b": 4.193, "c": 7.969, "beta": 108.51}, "sites": [["K", "1a", 0, 0, 0], ["K", "1e", 0.5, 0.5, 0], ["Cd", "1f", 0, 0.5, 0.5], ["Np", "1g", 0.5, 0, 0.5], ["Se", "2m", 0.237, 0, 0.7001], ["Se", "2n", 0.2722, 0.5, 0.2879]], "relaxed_in": "r²SCAN+rVV10", "starting_structure": "a calculated one from the Alexandria database"}, "values": {"magnetic_order": "antiferromagnetic", "kind_of_order_is_decided_in_this_method": false, "net_moment_μB_per_formula_unit": 0.0, "site_moments_μB": {"Np": [3.07, -3.07], "Se1": [0.05, -0.05], "Se2": [0.06, -0.06]}, "list_of_orders": [{"order": "the ground state's order (spins opposed in none of the Np–Np pairs at 4.19 Å, all at 7.14 Å and none at 7.97 Å)", "energy_meV_per_magnetic_atom": -0.5}, {"order": "spins opposed in none of the Np–Np pairs at 4.19 Å, none at 7.14 Å and all at 7.97 Å", "energy_meV_per_magnetic_atom": -0.2}, {"order": "spins opposed in none of the Np–Np pairs at 4.19 Å, all at 7.14 Å and all at 7.97 Å", "energy_meV_per_magnetic_atom": -0.1}, {"order": "parallel spins", "energy_meV_per_magnetic_atom": 0}, {"order": "spins opposed in all of the Np–Np pairs at 4.19 Å, none at 7.14 Å and all at 7.97 Å", "energy_meV_per_magnetic_atom": 3.5}]}, "ground_state": {"method": "r²SCAN+rVV10", "program": "dft", "energy_above_hull_meV_per_atom": 23}, "notes_on_the_results": {"notes": ["By their coarse meshes of k-points, the list's energies can be several meV off.", "The magnetic order is undecided, since the lowest states are too close to rank with confidence. One of them has a net moment of 3.0 μB per formula unit, and the values are for another. Spins are parallel out to 4.19 Å, and opposed in all of the Np–Np pairs at 7.14 Å and in none at 7.97 Å. The spins form alternating (100) layers, 6.8 Å apart.", "This is the lowest state found from nine collinear starts. The list's distances and energies, per Np, are from rougher runs with fewer k-points, on the structure relaxed from parallel spins. With the full k-points, and relaxed only where that promised a gain, this state lies 0.5 meV per Np below parallel spins. Relaxing this order promised next to no gain, so its structure is the one to which the parallel start relaxed. The gap depends on the order: in r²SCAN+rVV10 and on the same k-points, another state, with a net moment of 3.0 μB per formula unit, has a gap that is 0.16 eV narrower. The list leaves out further states, from +3.8 up.", "Its bands and formation energy have no values with spin–orbit coupling, since the further runs for that didn't find the crystal's gap again, even without the coupling.", "The sizes of their spin moments in μB with the coupling, and in brackets without it, are: Np 2.90 (3.06)."]}}